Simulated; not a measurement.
{"step": "Al(CH3CH(CH2)CH3)3* → Al(CH3CH(CH2)CH3)2* + CH3CH(CH2)CH3*", "covered_by": "CH2CHCH2*, 3 in the cell, or 1.8 a nm²", "abbreviations": {"CH3CH(CH2)CH3": "isobutyl, C4H9"}, "face": "NiAl(110)", "about": "Part of a network of reactions for the thermal atomic layer deposition of NiAl on itself. The slab was cut from the crystal at rev-vdW-DF2's lattice (a = 2.881 Å), and is 6.2 Å thick, with its lowest 50% of atoms held and Al and Ni outermost. In rev-vdW-DF2 it had the lowest surface energy of 8 endings of 5 low-index faces that aren't polar, each in its smallest cell, at chemical potentials midway between those of the film's equilibria with its two neighbouring solids. In rev-vdW-DF2's tests of this slab with Cl, CO and an adatom, a finer k-mesh than the energies' moved an energy of adsorption by up to 0.02 eV (1.2%), a wider cell (where the site was the same) by 0.01 eV (1.1%), and more held layers by 0.04 eV (2.9%), where the percentages are of those energies' mean size.", "method": "Plane-wave PAW DFT in our DFT code. rev-vdW-DF2 made the structures and vibrations, from starts that learned potentials proposed, and r²SCAN+rVV10, optB88-vdW and RPBE are single points on those structures. optB88-vdW is close kin to rev-vdW-DF2, so their agreement shows little. RPBE has no dispersion, so it binds large fragments too weakly, to the slab and to each other. A star marks what is adsorbed. Energies are electronic, with no zero-point energy unless they say so. PET-MAD ran with D3 dispersion. The slab is Al56Ni56, with its lowest 56 atoms held, in a cell of 1.64 nm² by 25 Å, with a dipole correction. Its k-mesh is 2×2 shifted for structures and 3×3 for energies, which are extrapolated from a Gaussian smearing of 0.2 eV. Each energy had a search for lower electronic states. rev-vdW-DF2's also tested for a magnet, and the other methods have spin only where it found one. In a bond or a structure the slab's atoms are marked (s) and the layer's (l), and z is from the slab's highest atom under the layer alone. Atoms count as bonded within 1.22 times the sum of their covalent radii plus 0.1 Å, and hollows of different stacking aren't told apart. Wavenumbers are with the slab held still, so by the reduced mass the stretch of a bond to one of its atoms is too low, by up to about half where that atom is much the lighter. The layer is held still too, so the stretch of a heavy atom's bond to one of its light atoms can be several times too low. The layer's copies are spectators, and whatever the equation names is added to them. Every structure has that same count, which stay whole on the slab but are arranged anew, and its energy is taken against the layer alone, as its own search arranged it, which needn't be the lowest way. What is added can squeeze the spectators into the rest of a small cell, which can cost more than on a wide face at this coverage. Only a metal atom that is added, bare or in a complex, may bond to spectators, and not if one of its ligands is their like. Any other bond to one counts as another species, and so as another step. Whether such a layer would form, or last at a process's temperature, isn't tested here. Each reactant and product is at its lowest found, in a cell of its own with the whole layer. But Al(CH3CH(CH2)CH3)3* was sought by landing the free molecule, so a lower form may lie behind a barrier. A path may pass through such a form, and the values still count from the given one.", "the_layer_alone_in_rev-vdW-DF2": {"copies_by_their_bonds": {"C to 1 Ni (×3)": 2, "C to 1 Al; C to 1 Ni (×2)": 1}}, "search": "The learned potential PET-MAD began 18 scans and 40 guesses with the bonds half made, tried tops in 64 further arrangements of the spectators, and refined the lowest. DFT tried 3 of its lowest paths, and a lower one may exist. Moves between sites, of the spectators too, are taken to be faster than the step.", "known_errors": ["Against 15 barriers of small molecules on Ru, Rh, Ir and NiAl, derived from measurements (three are those of functionals that match molecular beams, one of them RPBE), the mean absolute error was 0.41 eV (46% of the mean size) in rev-vdW-DF2, 0.50 (55%) in r²SCAN+rVV10, 0.35 (39%) in optB88-vdW and 0.16 (18%) in RPBE. On average rev-vdW-DF2 put the 7 from the gas 0.56 eV (77%) too low, the 5 splittings on the surface 0.29 eV (31%) too low and the 3 recombinations 0.28 eV (22%) too high. In rev-vdW-DF2, 29 differences between them of over 0.2 eV (0.87 on average) were 58% off, and 86% had the right sign. So rev-vdW-DF2 missed our pass mark (0.2 eV and 25%, with differences under 50% off and 85% right in sign). RPBE met it. Trends between faces are barely tested. No measured case had a halogen, a precursor or a large ligand, or was on Mo or a silicide.", "In all 26 whole reactions that were checked against tabulated enthalpies (of metal halides, carbonyls and RuO₄), all four methods put the way from the gaseous precursor to the film too far uphill, by a mean 1.6 to 1.9 eV a molecule (47% to 57% of the mean size). Their spread doesn't show this error, and how it's shared among the steps is unknown.", "That check is of clean faces. Among spectators only two values were checked, water's binding among O on Ru and CO's barrier to burning among O on Rh (with 0.44 of a layer, against the measured 0.5), and the mean absolute error was 0.18 eV (20% of the mean size) in rev-vdW-DF2, 0.33 (37%) in r²SCAN+rVV10, 0.18 (21%) in optB88-vdW and 0.27 (30%) in RPBE. These are too few for a pass.", "A lower arrangement may exist. A fragment that is no step's reactant has seldom had such a start.", "Of 161 random states and tops on covered faces, a search twice as long from another seed found one lower by over 0.1 eV for 29 (18%), by 1.12 eV at most, and only a higher one for 25. It found one for 1 of the 2 that had none.", "In 14 random cases with no spin in the narrower cells, VASP's r²SCAN+rVV10 gave the saddles' heights over their two ends within 0.008 eV of this program's on average (1.0% of their mean size), and 0.04 eV at worst."], "outcome": "The top is a saddle that was converged on DFT's forces, with a negative curvature along its mode. DFT relaxations from its two sides gave the structures before and after it. Those could stop at 0.05 eV/Å, so either may be a shelf and no true minimum.", "top_above_the_reactants_eV": {"covered": {"rev-vdW-DF2": 0.5, "r²SCAN+rVV10": 0.44, "optB88-vdW": 0.62, "RPBE": 0.67, "range": "0.23 eV, 41% of their mean size (0.18 eV without RPBE)"}}, "top_above_the_free_molecule_eV": {"covered": {"rev-vdW-DF2": -0.9, "r²SCAN+rVV10": -0.98, "optB88-vdW": -1.07, "RPBE": 1.39, "range": "2.46 eV, 227% of their mean size (0.17 eV without RPBE)", "signs": "differ, but only by RPBE's"}, "clean": {"rev-vdW-DF2": -1.17, "r²SCAN+rVV10": -1.33, "optB88-vdW": -1.23, "RPBE": 0.86}}, "rise_of_the_top_from_the_clean_face_eV": {"rev-vdW-DF2": 0.27, "r²SCAN+rVV10": 0.35, "optB88-vdW": 0.17, "RPBE": 0.53, "range": "0.36 eV, 109% of their mean size (0.18 eV without RPBE)", "signs": "agree"}, "rates": {"about": "By transition-state theory, at kT/h over the highest in free energy of the top and the two sides, with no tunnelling, diffusion or count of equivalent paths. Where two fragments meet, a constant is per site, and is to be multiplied by both coverages. The adsorbate's atoms vibrate harmonically on a rigid slab, with imaginary modes and those under 50 cm⁻¹ raised to that, which understates the entropy of what is loosely bound. They leave out the layer's own vibrations and the entropy of its arrangements. The products apart have no energy here, so no rise to them is counted.", "°C": [200, 300, 400], "forward": {"rev-vdW-DF2_zero_point_change_to_the_top_eV": 0.01, "rev-vdW-DF2_prefactor_over_the_top_at_300_°C_per_s": "5.5e+11", "log10_rate_constant_per_s": {"rev-vdW-DF2": [6.3, 7.3, 7.9], "r²SCAN+rVV10": [7.0, 7.8, 8.4], "optB88-vdW": [5.1, 6.2, 7.0], "RPBE": [4.5, 5.8, 6.6], "range": [2.5, 2.0, 1.8], "range_without_RPBE": [1.9, 1.6, 1.4]}}, "from_the_gas": {"about": "Of an ideal gas that is trapped at every collision, and then either leaves or takes this step, on 15 sites a nm². It assumes a free way to where the path begins, which may be a ready hole in the layer, so the real chance may be orders of magnitude lower.", "collisions_per_site_and_s_at_10_Pa": [5700.0, 5200.0, 4800.0], "log10_chance_per_collision_if_the_way_in_is_free": {"rev-vdW-DF2": [0.0, -0.2, -0.8], "r²SCAN+rVV10": [0.0, 0.0, -0.4], "optB88-vdW": [0.0, 0.0, -0.1], "RPBE": [-22.5, -19.8, -17.9], "range": [22.5, 19.8, 17.8], "range_without_RPBE": [0.0, 0.2, 0.7]}}}, "in_rev-vdW-DF2": {"apart": {"Al(CH3CH(CH2)CH3)3*": "Al to 2 Al and 2 Ni; C to 1 Al"}, "along_the_path": {"before": {"eV_against_the_top_on_the_structures_mesh": -0.03, "parting_Al1–C28_Å": 2.5, "bonded": "Al to 2 Al and 2 Ni; C to 1 Ni"}, "top": {"eV_against_the_top_on_the_structures_mesh": 0.0, "parting_Al1–C28_Å": 2.96, "bonded": "Al to 1 Ni; C to 1 Ni"}, "after": {"eV_against_the_top_on_the_structures_mesh": -0.04, "parting_Al1–C28_Å": 3.48, "bonded": "Al to 1 Ni; C to 1 Ni"}}, "at_the_top": {"bonds_to_the_slab_Å": {"Al1–Ni(s)": [2.36], "C28–Ni(s)": [2.04]}, "own_bonds_Å": {"Al1–C2": 2.02, "C2–C5": 1.54, "C5–C7": 1.53, "C5–C11": 1.53, "Al1–C15": 2.01, "C15–C18": 1.53, "C18–C20": 1.53, "C18–C24": 1.53, "C28–C31": 1.55, "C31–C33": 1.53, "C31–C37": 1.53}, "bader_charge_e": 0.15, "bader_charges_e": {"Al1": 2.01, "C2": -0.64, "C5": 0.09, "C7": 0.03, "C11": 0.01, "C15": -0.65, "C18": 0.08, "C20": 0.02, "C24": 0.01, "C28": -0.21, "C31": 0.07, "C33": 0.02, "C37": 0.01}, "work_function_eV": {"the_layer_alone": 4.04, "with_it": 4.0}, "wavenumbers_cm-1": "18 36 37 58 63 71 82 84 91 95 111 120 133 143 170 183 199 221 231 248 249 270 274 282 310 324 338 364 376 390 404 414 419 518 569 580 599 631 680 796 802 808 884 893 894 921 930 934 935 937 940 992 1005 1007 1038 1042 1046 1137 1139 1143 1145 1153 1154 1176 1183 1194 1274 1287 1297 1297 1298 1306 1337 1339 1342 1357 1359 1360 1375 1377 1382 1422 1427 1428 1431 1434 1437 1443 1444 1446 1447 1450 1451 2802 2814 2822 2863 2868 2869 2895 2901 2908 2912 2914 2924 2926 2927 2939 2958 2967 2971 2973 2976 2983 2984 2986 2988 2993 2995 2999", "to_the_nearest_spectators_Å": ["H6–H(l) 1.95", "H40–H(l) 2.20", "H19–C(l) 2.70"], "structure_Å": "Al1 0.00 0.00 2.06; C2 1.44 -0.99 3.08; H3 1.71 -0.35 3.94; H4 2.33 -0.99 2.42; C5 1.19 -2.43 3.58; H6 0.57 -2.96 2.82; C7 0.43 -2.43 4.90; H8 -0.50 -1.84 4.84; H9 1.05 -1.98 5.70; H10 0.16 -3.45 5.21; C11 2.50 -3.22 3.71; H12 3.19 -2.71 4.40; H13 2.32 -4.24 4.09; H14 2.99 -3.30 2.72; C15 -1.13 1.21 3.19; H16 -2.15 1.27 2.78; H17 -1.24 0.71 4.18; C18 -0.60 2.63 3.43; H19 -0.48 3.11 2.43; C20 -1.61 3.48 4.21; H21 -2.57 3.53 3.67; H22 -1.24 4.51 4.35; H23 -1.79 3.05 5.20; C24 0.77 2.62 4.12; H25 1.54 2.15 3.48; H26 0.72 2.04 5.06; H27 1.10 3.64 4.36; C28 -2.11 -2.06 2.21; H29 -1.56 -1.34 2.85; H30 -1.54 -3.00 2.34; C31 -3.50 -2.23 2.87; H32 -4.19 -2.68 2.11; C33 -3.44 -3.18 4.07; H34 -4.43 -3.28 4.54; H35 -3.10 -4.19 3.78; H36 -2.74 -2.80 4.83; C37 -4.08 -0.89 3.31; H38 -3.44 -0.43 4.08; H39 -5.09 -1.01 3.74; H40 -4.15 -0.17 2.47; Ni(s) 0.31 0.27 -0.27; Ni(s) -1.97 -1.47 0.26; H(l) 0.46 -4.83 2.30; H(l) -6.00 0.99 2.42; C(l) 0.72 5.47 1.88"}}, "notes": ["In RPBE the reactant lies above the free molecule at this structure, so barriers and rates from that state mean little there."], "doubts": ["The barrier to getting through the layer from the gas has no estimate here, and may be what limits this step.", "Some of these results are doubtful; see the notes after them."], "notes_on_the_results": {"doubts": ["On a rigid slab the saddle has no imaginary mode, so its lowest one is left out of the rates."]}, "run_times": ["a search for a fragment's layers with the learned potential PET-MAD (240 atoms): 11,784 s on 16 vCPUs (AMD EPYC).", "anneals by molecular dynamics, and relaxations with a learned potential, and not DFT (136 atoms): 126 s on one shared H100.", "relaxations with a learned potential, and not DFT (136 atoms): 2 s on one shared H100.", "rev-vdW-DF2 relaxation of a slab in our DFT code, 5 runs (136 atoms): 246 to 1,039 s each on 16 vCPUs (AMD EPYC, Intel Xeon).", "rev-vdW-DF2 single point on a slab in our DFT code, with a search for lower electronic states, 3 runs (136 to 176 atoms): 56 to 472 s each on 16 vCPUs (AMD EPYC).", "a search for a fragment's poses with the learned potential PET-MAD (152 atoms): 2,747 s on 16 vCPUs (AMD EPYC).", "a search for a step's saddles with the learned potential PET-MAD, 2 runs (152 to 176 atoms): 1,728 to 1,943 s each on 16 vCPUs (AMD EPYC, Intel Xeon).", "a search for a fragment's poses among spectators with the learned potential PET-MAD (176 atoms): 1,986 s on 16 vCPUs (Intel Xeon).", "rev-vdW-DF2 search for a saddle and its ends in our DFT code, with the learned potential PET-MAD choosing the steps (176 atoms): 2,035 s on 16 vCPUs (Intel Xeon).", "r²SCAN+rVV10 single point on a slab in our DFT code, with a search for lower electronic states, 2 runs (136 to 176 atoms): 529 to 728 s each on 16 vCPUs (Intel Xeon).", "optB88-vdW single point on a slab in our DFT code, with a search for lower electronic states, 2 runs (136 to 176 atoms): 111 to 116 s each on 16 vCPUs (Intel Xeon).", "RPBE single point on a slab in our DFT code, with a search for lower electronic states, 2 runs (136 to 176 atoms): 183 to 203 s each on 16 vCPUs (Intel Xeon).", "rev-vdW-DF2 force constants of an adsorbate by finite differences in our DFT code, 7 runs (176 atoms): 788 to 1,703 s each on 16 vCPUs (AMD EPYC, Intel Xeon)."]}